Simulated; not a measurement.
{"film": "amorphous InGaZnO₄ of low density (5.24 g/cm³)", "defect": "an added H₂ molecule", "series": "H₂ molecules in amorphous InGaZnO₄ of low density (5.24 g/cm³), from site to site", "method": "Plane-wave PAW DFT in our DFT code, at the one k-point (¼, ¼, ¼) and at the film's own fixed lattice. r²SCAN found the structures, with the middle of a smooth cutoff at 330 eV in the searches and then at 540 eV. HSE06, DD-PBE0 and HISS are single points at those structures, at 510 eV. DD-PBE0 has 1/ε∞ = 0.307 of exact exchange, by the film's calculated ε∞, and HISS is a double range-separated hybrid. An even number of electrons was relaxed without spin, and then tested for a lower magnetic state in r²SCAN, but in the hybrids only at saddles with a narrow gap. \"HSE06, relaxed\" is no single point, but has each structure converged again in HSE06. At each charge DFT relaxed starting structures about the site, and for a full shell that stayed there a learned potential proposed more. The lowest form at the site was taken, which needn't be the lowest in the cell. Where hops were searched, it then settled, step by step, into any lower minimum that it reaches with its electrons kept, either over less than 0.2 eV or, if that minimum is no hop away, by a way no higher than its lowest hop. Values are for the settled form unless they say otherwise. Only intact H₂ was searched, and a split pair may lie lower. Its turning is treated as a harmonic vibration, which is crude in a wide void. A formation energy has the Fermi level at the conduction edge, counts O from ½O₂ and H from ½H₂ at rest, and has Kumagai and Oba's correction for a charge's images. A level (q/q′) is the Fermi level at which those charges tie. Levels are counted from the same method's conduction edge in the perfect cell, with its atoms at rest, so a negative one is in the gap and a positive one in the band. That edge is at Γ, from a 2×2×2 mesh. Electrons that spread over more than a quarter of the atoms are the band's, and give no value. Atoms' shares and charges, lengths and harmonic wavenumbers are r²SCAN's. A free energy adds the ideal gas and three modes for each atom that comes or goes, and no other change in the film's vibrations or edges. To see whether the glass itself had relaxed, each full shell's form was undone, with any missing O put back in the best of up to 25 holes. A form one hop away wasn't, and may include such a gain. It's the end of one of the lowest few hops, and others may end lower. In, Ga and Zn count as bonded to O within 2.65, 2.35 and 2.5 Å, and to H within 2.45, 2.2 and 2.25. A bond to O is broken or made if it passes that by 0.15 Å on both sides. Coordinates are in Å from the O, the vacant site, the H or the middle of two H.", "film's_making": "The film is modelled by 8 cubic, periodic and stoichiometric cells of 168 atoms, with no surface and no hydrogen of their own. A learned potential cooled each from a melt, at 10 K/ps from 1,900 to 700 K, in a swollen box that it then released, which left it less dense, with wider voids. r²SCAN relaxed the cells to zero pressure, though a cube keeps a shear stress of about 1 GPa, and aged them: it put a vacancy (neutral, and +2) or a proton at each O, or a hydride beside each metal atom, relaxed, undid that and relaxed again, and kept any form that was over 0.04 eV lower with no O–O or metal–metal bond. A wider search can still find lower ones. A sputtered or ALD film isn't made so, and its structure may differ.", "known_errors": "At 34 sites r²SCAN's search was repeated with twice the effort and another seed. Of their 60 forms, 49 kept their energy within 0.05 eV. Seven came out lower, by up to 0.4 eV (about 30% of r²SCAN's gap), and four higher, by up to 0.75. Forms in five compositions were relaxed again in cells eight times as large, in r²SCAN at the lower cutoff and with no new search. Some bare vacancies then gave their electrons to the band, and fell by 0.4 to 1.5 eV (30% of r²SCAN's gap or more), so the small cell can hold forms that a film wouldn't. They were all three neutral ones whose filled level lay within 0.3 eV of the conduction edge, three of 13 from there to 0.7, and seven of nine at +1 within 0.6, but none of 13 deeper forms. With electrons kept at the defect, 39 levels moved by 0.05 eV (root mean square; 4% of that gap), and 81 formation energies by 0.06, but 20 others, in which more than five atoms move over 0.5 Å, by 0.18 (15%). At the same structures, 16 r²SCAN levels differed in VASP by 0.04 eV, and 40 formation energies by 0.07 (root mean squares; 3 and 5% of the gap). From each method's conduction edge, 29 levels lay on average 0.57 eV higher in r²SCAN than in the RPA with G₀W₀'s edge, and 0.40 higher in HSE06 (19 and 14% of G₀W₀'s gap). DD-PBE0's and HISS's differed from the RPA's by 2 and 5% of it (root mean squares), though their gaps are 17% wider.", "lab_check": "We found no measured energy of H₂ in such a film, so that is unchecked. In crystalline ZnO, r²SCAN's harmonic H–H stretch was 1.4% under the one that measured lines imply.", "cell": {"atoms": "In24 Ga24 Zn24 O96", "side_Å": 13.43, "film's_density_g/cm³": 5.24}, "site": "cell 1, site 143, an O that was chosen beside its cell's widest void", "cell's_gap_eV": {"r²SCAN": 1.5, "HSE06": 2.66, "DD-PBE0": 3.92, "HISS": 3.55, "HSE06, relaxed": 2.73}, "charges": [{"charge": "0", "starting_structures": "33, of which 1 went to another place or bonding", "hydrogen_is": "H₂", "hydrogen": [{"nearest_O_Å": 3.251, "other_H_Å": 0.747, "Bader_charge_e": -0.02}, {"nearest_O_Å": 2.789, "other_H_Å": 0.747, "Bader_charge_e": 0.02}], "from_the_chosen_site_Å": 3.34, "film's_change": {"furthest_move": "Zn by 0.02 Å"}, "atoms_within_3.5_Å_xyz": "H -0.14 -0.19 -0.29; H 0.14 0.19 0.29; O 1.30 2.39 1.55; O -1.61 2.05 2.05; O 1.11 1.48 -2.78; O -0.28 -3.46 -0.03", "H's_wavenumbers_cm⁻¹": [4333, 335, 317, 163, 97, 62], "formation_energy_eV": {"r²SCAN": -0.1, "HSE06": -0.04, "DD-PBE0": -0.04, "HISS": -0.06, "HSE06, relaxed": -0.04}, "a_lower_form_one_hop_away": {"hop": "from H₂ to one H on metal and a hydroxyl", "barrier_in_r²SCAN_eV": 0.25, "formation_energy_eV": {"r²SCAN": -0.75, "HSE06": -0.75, "DD-PBE0": -0.75, "HISS": -0.8, "HSE06, relaxed": -0.75}}, "to_add_for_a_free_energy_eV": {"for its H, against 0.05 bar of H₂": {"100 °C": 0.43, "250 °C": 0.58, "400 °C": 0.73}}}], "note_on_the_runs": "A run of rough relaxations has up to four, with the time of all and the steps of the longest.", "run_times": ["rough r²SCAN relaxations of a search, in our DFT code, 11 runs (168 to 170 atoms): 51 to 642 s each on 8 vCPUs (AMD EPYC).", "relaxations with a learned potential, and not DFT (170 atoms): 4 s on one shared H100.", "r²SCAN relaxation and single point, in our DFT code (170 atoms): 293 s on 8 vCPUs (AMD EPYC).", "single points in HSE06, DD-PBE0, HISS, with the search for lower states, in our DFT code, 2 runs (168 to 170 atoms): 52 to 54 s each on one H200.", "HSE06 relaxation and single point, in our DFT code (170 atoms): 40 s on one H200.", "r²SCAN force constants by finite differences, in our DFT code (170 atoms): 535 s on 8 vCPUs (AMD EPYC).", "the molecule H₂ in each method, in our DFT code (2 atoms): 47 s on one H200.", "r²SCAN relaxation and single point, in our DFT code (168 atoms): 16 s on one H200.", "HSE06 relaxation and single point, in our DFT code (168 atoms): 22 s on one H100.", "single points in r²SCAN, HSE06, DD-PBE0, HISS, with the search for lower states, in our DFT code (168 atoms): 133 s on one H200.", "single points in HSE06, with the search for lower states, in our DFT code (168 atoms): 43 s on one H200."]}